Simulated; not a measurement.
{"formula": "CaZnSi3O8", "space_group": "P-1", "property": "band gap", "method": {"name": "HSE06, without phonons or spin–orbit coupling, but for the values that name the coupling", "program": "dft"}, "structure": {"cell": {"a": 7.214, "b": 8.117, "c": 7.963, "alpha": 53.88, "beta": 73.66, "gamma": 63.74}, "sites": [["Ca", "2i", 0.1484, 0.2241, 0.0454], ["Zn", "2i", 0.2057, 0.6754, 0.6367], ["Si", "2i", 0.2483, 0.3336, 0.3399], ["Si", "2i", 0.3084, 0.9181, 0.7771], ["Si", "2i", 0.3687, 0.7246, 0.2213], ["O", "2i", 0.0492, 0.4038, 0.2271], ["O", "2i", 0.175, 0.791, 0.8045], ["O", "2i", 0.2315, 0.1714, 0.589], ["O", "2i", 0.2656, 0.8446, 0.3468], ["O", "2i", 0.2738, 0.5418, 0.2985], ["O", "2i", 0.2826, 0.9293, 0.9825], ["O", "2i", 0.3845, 0.3696, 0.7913], ["O", "2i", 0.4448, 0.2026, 0.2489]], "relaxed_in": "r²SCAN", "starting_structure": "a measured one from the Crystallography Open Database"}, "values": {"band_gap_eV": 6.08, "gap_type": "direct", "valence_top_at": "Γ", "conduction_bottom_at": "Γ", "least_direct_gap_eV": 6.08, "band_gap_with_spin_orbit_eV": 6.08}, "ground_state": {"method": "r²SCAN", "program": "dft", "energy_above_hull_meV_per_atom": 4, "band_gap_eV": 4.83, "magnetic_order": "none"}, "notes_on_the_results": {"notes": ["Spin–orbit coupling doesn't change the gap in r²SCAN on this structure, and so is taken not to change HSE06's.", "The remaining notes are on the crystal's structure and ground state.", "The crystal's relaxation began in space group P-1 with 52 atoms in the primitive cell, and ended within 0.03 Å of a smaller cell in that group."], "on_the_method": {"known_error": "In our tests on 19 crystals other than halides to which it gave over 6 eV, HSE06 missed the measured gap, mostly an edge of absorption, by 0.65 eV on average, and was usually too narrow."}}, "run_times": {"this_property": ["HSE06 single point with band energies (26 atoms, 18 k-points, bands at 6 k-points): 24 s on 16 vCPUs (AMD EPYC).", "r²SCAN+SOC single point with band energies (26 atoms, 36 k-points, with a search for the band edges over many further k-points): 24 s on 16 vCPUs (AMD EPYC).", "Together these used 13 vCPU-minutes.", "Of these, the runs added for a study of the band edges with spin–orbit coupling (methods run: r²SCAN+SOC) used 6.4 vCPU-minutes.", "A calculation may also rest on runs that weren't added for it."]}}